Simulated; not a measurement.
{"formula": "GeSb2Te4", "space_group": "R3m", "property": "point defect", "of": {"defect": "Sb vacancy", "site": ["Sb", "3a", 0, 0, 0.2422]}, "method": {"name": "HSE06 supercell at one k-point, with the atoms held where r²SCAN+rVV10 left them after a search in PBEsol, and corrected for its size", "program": "VASP 6.6.1, with our DFT code for the band gap and the permittivities, and pydefect 0.10.1 for the correction", "known_error": "This sort of defect wasn't checked systematically, but donors' levels deeper than 0.1 eV were 0.3 eV from measured ones on average, and anion vacancies' 0.5 eV."}, "notes": ["Charges from +1 to −3 were calculated, in a supercell of 49 atoms whose images lie 11.2 Å apart. There, at one mean-value k-point, away from Γ, VASP relaxed 28 defect structures with PBEsol, and then, with r²SCAN+rVV10, the best at each charge that the defect held. A relaxation stops, often at its first step in the second functional, once it is predicted to gain under 4 meV more in the first or 8 meV in the second, and that gain is counted. One that runs out of steps may have up to 50 meV left. The size correction (after Kumagai and Oba) uses a static permittivity of 23 to 141 by axis, from our DFT code's perturbation theory with r²SCAN. That functional gives this crystal a direct gap of only 0.33 eV, so the permittivity is a rough one, from a coarse k-mesh that avoids the points of high symmetry. Of two sites it is on the one that is lowest at a charge of −3, by 0.31 eV in PBEsol. Its other charges were started only there, and on another site its levels may differ.", "At a charge of −1 or above, the vacancy's holes can bond the anions around it in many ways. So further starting structures brought those anions together, or moved one towards the empty site. The most promising new structures, if any, were also relaxed in r²SCAN+rVV10, and count where it finds them clearly lower. A still lower one isn't ruled out.", "A shallow level's depth isn't the hybrid's own, since the model takes its mass and permittivity from the study in r²SCAN.", "The remaining notes are on the crystal's structure and ground state.", "Without spin–orbit coupling, a narrow gap in r²SCAN+rVV10 of a compound of Sb, Te, Hg or Tl can be too wide as well as too narrow.", "With spin–orbit coupling a gap in r²SCAN+rVV10 is usually too narrow, so it needn't be nearer the real one than the gap without."], "caution": "Some of these results are doubtful; see the notes after them.", "values": {"host_band_gap_eV": 0.4, "stable_charges": [0, -1, -2, -3], "transition_levels": [{"charges": "0/-1", "above_valence_band_eV": 0.0, "below_conduction_band_eV": 0.4, "kind": "shallow acceptor"}, {"charges": "-1/-2", "above_valence_band_eV": 0.0, "below_conduction_band_eV": 0.4, "kind": "shallow acceptor"}, {"charges": "-2/-3", "above_valence_band_eV": 0.0, "below_conduction_band_eV": 0.4, "kind": "shallow acceptor"}]}, "structure": {"cell": {"a": 4.223, "c": 42.779}, "sites": [["Ge", "3a", 0, 0, 0], ["Sb", "3a", 0, 0, 0.2422], ["Sb", "3a", 0, 0, 0.4816], ["Te", "3a", 0, 0, 0.1081], ["Te", "3a", 0, 0, 0.3663], ["Te", "3a", 0, 0, 0.6164], ["Te", "3a", 0, 0, 0.8624]], "relaxed_in": "r²SCAN+rVV10", "starting_structure": "a calculated one from the Materials Project"}, "ground_state": {"method": "r²SCAN+rVV10", "program": "our DFT code", "energy_above_hull_meV_per_atom": 17, "magnetic_order": "none"}, "notes_on_the_results": {"notes": ["VASP then ran HSE06 on two of the defect's structures and on the perfect cell, with the atoms held. Those are the states that were stable in r²SCAN or might become so, and the hybrid hasn't tested any other charge. The valence-band top is the perfect cell's highest level, moved by r²SCAN's step from its k-point to the true top, and the gap of 0.4 eV is HSE06's by our DFT code. Spin–orbit coupling is left out, and may narrow that gap by up to a few tenths of an eV.", "As the Fermi level rises through the gap, the defect's charge goes from 0 to −1, then −2, then −3. (0/−1) is shallow: no deeper state of its hole was found, and a hydrogen-like model with a calculated band mass of 0.25 free-electron masses binds it by under 0.01 eV. (−1/−2) is shallow: no deeper state of its hole was found, and a hydrogen-like model with a calculated band mass of 0.25 free-electron masses binds it by under 0.01 eV. (−2/−3) is shallow: no deeper state of its hole was found, and a hydrogen-like model with a calculated band mass of 0.25 free-electron masses binds it by under 0.01 eV. No positive state was found to be stable in the gap.", "Counting from the valence-band top, the study from r²SCAN+rVV10's energies, in the same gap, has (0/−1) shallow, under 0.01 eV from the valence-band top by a hydrogen-like model; (−1/−2) shallow, under 0.01 eV from the valence-band top by a hydrogen-like model; (−2/−3) shallow, under 0.01 eV from the valence-band top by a hydrogen-like model.", "At a charge of −3, its 6 nearest Te (at first 3.00 to 3.15 Å away) move about 0.1 Å inwards.", "In HSE06 some of the charge is in a band at a charge of −2, so that state is left out.", "These further numbers aren't settled. A state at a charge of −2 isn't counted, since some of the charge is in a band. If it is counted, then by HSE06's own states, at −2 and −3, (−2/−3) lies 0.41 eV inside the valence band. The energy of so spread a hole depends on the cell. At its one k-point, the perfect crystal's highest filled level lies 0.34 eV below the valence-band top, and the hole gains up to 0.08 eV by exchange with itself.", "The remaining notes are on the crystal's structure and ground state.", "The crystal's relaxation moved far from the starting structure.", "Another structure of this formula, one from Alexandria in space group R-3m, lies 9 meV per atom below the crystal."]}, "run_times": {"this_property": ["Our DFT code, r²SCAN single point, 2 runs (7 atoms): 5 s (49 k-points) and 11 s (196 k-points) on 4 vCPUs (AMD EPYC).", "Our DFT code, r²SCAN single point with band energies, 7 runs (7 atoms): from 9 s (100 k-points, bands at 4 k-points) to 18 s (121 k-points, bands at 88 k-points) on 4 vCPUs (AMD EPYC), summing to 84 s.", "Our DFT code, HSE06 single point with band energies, 2 runs (7 atoms, 100 k-points): 30 min (bands at 3 k-points) and 34 min (bands at 5 k-points) on 16 vCPUs (AMD EPYC).", "Our DFT code, r²SCAN DFPT permittivity and Born charges with their ground state (7 atoms, 49 k-points): 7.0 min on 4 vCPUs (AMD EPYC).", "Our DFT code, r²SCAN DFPT Γ-point phonons with their ground state (7 atoms, 49 k-points): 7.3 min on 16 vCPUs (AMD EPYC).", "pydefect, finite-size charge corrections, 34 runs: 2 to 3 s each on 4 vCPUs, summing to 90 s.", "Its runs, timed or not, include those on the perfect crystal, and the semilocal search for the defect's structures."]}}